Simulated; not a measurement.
{"formula": "CaC2", "space_group": "C2/m", "property": "orbital make-up of the electronic states", "method": {"name": "r²SCAN, with Löwdin's projections of the states", "program": "our DFT code", "known_error": "In our tests on 61 crystals, our DFT code and VASP agreed within 0.05 eV on a centre and 1 point on a share nine times in ten, but another choice of orbitals often changes a share by 10 to 60% of itself, and typically moves a centre by 0.1 eV, or by 0.3 for an early metal's d and 0.7 for a metal's p."}, "notes": ["Our DFT code projects the states on free atoms' orbitals, made orthogonal by Löwdin's method, and our own script averages over energy, so counts and shares are approximate.", "A shell's centre is the mean energy of the middle 80% of its filled states, over all its element's atoms, and its marks are the means around their 10% and 90% points. Its count includes its share of the bonds, so a formally empty shell has one too.", "Energies are from the valence-band top, and states are counted down to −17 eV. A shell may have gaps between its marks, so its centre is a mean and needn't be a level. Weight in a distant band can pull a mark far out, and the centre too.", "The shares of the highest filled and the lowest empty state are means over any states that are degenerate with them. Those within 0.3 eV can differ, since a flatter band nearby can outweigh that state.", "The rest of the states lies in shells that aren't named, such as most elements' outer s, or in no orbital, as between the atoms. Most metals' empty p shells aren't projected on, so their neighbours' counts and shares take in part of that weight.", "The empty d shell of Ca is projected on for the shares, and not for the counts.", "The d shell of Ca is wide enough to take in part of the neighbours' states, so its weight in the filled states can be too high.", "The remaining notes are on the crystal's structure and ground state.", "The gap in r²SCAN is typically 20 to 30% too narrow, by our tests."], "values": {"filled_shells": {"C 2p": {"electrons_per_atom": 3.3, "centre_eV": -1.59, "lower_mark_eV": -6.4, "upper_mark_eV": -0.3}}, "shares_within_0.3_eV_of_the_valence_band_top_percent": {"C 2p": 70, "Ca 3d": 13, "the rest": 17}, "shares_within_0.3_eV_of_the_conduction_band_bottom_percent": {"Ca 3d": 57, "C 2p": 41, "the rest": 2}, "shares_of_the_highest_filled_state_percent": {"C 2p": 68, "Ca 3d": 16, "the rest": 16}, "shares_of_the_lowest_empty_state_percent": {"Ca 3d": 59, "C 2p": 40, "the rest": 2}}, "structure": {"cell": {"a": 7.172, "b": 3.824, "c": 7.393, "beta": 107.03}, "sites": [["Ca", "4i", 0.2033, 0, 0.2465], ["C", "4i", 0.0792, 0, 0.5641], ["C", "4i", 0.4516, 0, 0.058]], "relaxed_in": "r²SCAN", "starting_structure": "a calculated one from the Materials Project"}, "ground_state": {"method": "r²SCAN", "program": "our DFT code", "energy_above_hull_meV_per_atom": 90, "magnetic_order": "none"}, "run_times": {"this_property": ["Our DFT code, r²SCAN single point with density of states, 2 runs (6 atoms, 256 k-points, 2,312-point k-mesh for the density of states): 8 to 9 s each on 16 vCPUs (AMD EPYC).", "Of these, the runs added for the analysis of the shells (methods run: r²SCAN) used 2.4 vCPU-minutes.", "Of these, the runs added for the analysis of the band edges (methods run: r²SCAN) used 2.1 vCPU-minutes.", "A calculation may also rest on runs that weren't added for it."]}}